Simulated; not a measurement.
{"formula": "Sm5Ir2O12", "space_group": "C2/m", "property": "effective masses", "method": {"name": "r²SCAN without spin–orbit coupling or phonons, as the bare bands' conductivity masses, averaged over each edge's carriers at 300 K", "program": "Our DFT code and BoltzTraP2 26.3.1"}, "notes": ["A carrier's mass is the harmonic mean over directions.", "The distance to the next band is the least at one k-point, among the states within 0.1 eV of the edge.", "The masses are averaged over magnetic domains.", "Spin–orbit coupling on its heavy atoms can change the masses markedly.", "Real 4f levels, which are left out, can lie within the gap, and then take the place of a band edge.", "The moments are held in their order, which a real crystal may have lost at 300 K. Another order, even of nearly the same energy, can halve or double a heavy mass.", "Values are capped at 50 mₑ. A heavier mass is only rough, and the interpolation's noise can make it far too light.", "The remaining notes are on the crystal's structure and ground state.", "Sm is calculated as trivalent, with its 4f electrons held in the core, so their moment and levels are left out. Its PAW file is pslibrary's, regenerated with an added f projector that was set by agreement with VASP.", "Sm's empty 4f level may really lie below the conduction band, and narrow the gap.", "The ground state's values with spin–orbit coupling are our DFT code's without it, plus the changes that VASP finds in r²SCAN, since our DFT code can't add it with our PAW files that hold 4f electrons in the core.", "The magnetic orders were compared without spin–orbit coupling, which is strong on Ir, and can change which is lowest.", "r²SCAN can choose the wrong magnetic order, or give one to a crystal that really has none."], "caution": "Some of these results are doubtful; see the notes after them.", "structure": {"cell": {"a": 12.541, "b": 6.062, "c": 7.366, "beta": 107.07}, "sites": [["Sm", "2a", 0, 0, 0], ["Sm", "4i", 0.3025, 0, 0.1403], ["Sm", "4i", 0.306, 0, 0.6669], ["Ir", "4h", 0, 0.2472, 0.5], ["O", "4i", -0.0002, 0, 0.326], ["O", "4i", 0.4996, 0, 0.6786], ["O", "8j", 0.1526, 0.249, 0.0752], ["O", "8j", 0.1628, 0.2642, 0.5819]], "relaxed_in": "r²SCAN", "starting_structure": "a calculated one from the Alexandria database"}, "values": {"electron_mass_mₑ": 34, "electron_masses_by_direction_mₑ": {"at 2° from a": 20, "along b": 47, "at 2° from the normal to the ab plane": "over 50"}, "electron_density_of_states_mass_mₑ": 20, "effective_density_of_conduction_states_at_300_K_per_cm3": 2.2e+21, "distance_to_the_next_conduction_band_of_its_spin_eV": 0.0, "hole_mass_mₑ": 4.9, "hole_masses_by_direction_mₑ": {"along b": 2.8, "at 14° from c": 6.5, "at 14° from the normal to the bc plane": 9.8}, "hole_density_of_states_mass_mₑ": 4.4, "effective_density_of_valence_states_at_300_K_per_cm3": 2.3e+20, "distance_to_the_next_valence_band_of_its_spin_eV": 0.39}, "ground_state": {"method": "r²SCAN", "program": "our DFT code", "energy_above_hull_meV_per_atom": 0, "magnetic_order_without_4f_moments": "antiferromagnetic"}, "notes_on_the_results": {"notes": ["Electrons: 19.7 mₑ at 2° from a, 47.1 along b and 66 at 2° from the normal to the ab plane, with a harmonic mean of 34.4. Their density-of-states mass, with all bands and valleys, is 19.6 mₑ. At the edge's own wavevector, the next band of its spin lies 0.07 eV higher. Among the states within 0.1 eV of the edge, that vertical distance falls to zero.", "Spin–orbit coupling, which is left out, may take much of so narrow a gap or invert it, which would make these masses false.", "The real crystal may be a metal, without these band edges.", "The magnetic cell is twice as large as the crystal's primitive cell. That folds the bands, so the next band can be the same one, brought from another wavevector.", "The remaining notes are on the crystal's structure and ground state.", "The ground state's band edges weren't searched for again with spin–orbit coupling, so its gap with that may be too wide.", "Without a U, the gap in r²SCAN of a compound with moments on an open d shell can be several times too narrow."], "on_the_method": {"known_error": "We have no test on magnets or on bands as narrow as its electrons' and holes', whose masses depend strongly on the functional, and whose real carriers often hop as small polarons."}}, "run_times": {"this_property": ["Our DFT code, r²SCAN single point with band energies, 5 runs (38 atoms, 192 k-points, spin-polarised): from 3.0 min (bands at 1 k-point) to 6.4 min (bands at 320 k-points) on 16 vCPUs (Intel Xeon), summing to 22 min.", "BoltzTraP2, band interpolation and Boltzmann transport (38 atoms, 10 bands, 323 irreducible k-points): 5 s on 4 vCPUs (AMD EPYC).", "Together these used 5.8 vCPU-hours."]}}